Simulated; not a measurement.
{"formula": "La3Au3Sb4", "space_group": "I-43d", "property": "core-level shift in X-ray photoemission", "of": {"line": "Sb 3d", "reference": "antimony, in space group 166"}, "method": {"name": "r²SCAN without spin–orbit coupling, with a core electron taken out of one atom in a supercell of 40 atoms, and the valence electrons relaxed (ΔSCF). Our own script subtracts the reference crystal's result", "program": "VASP 6.6.1, with our DFT code and pydefect 0.10.1 for a charged supercell's images", "known_error": "In our tests on 31 lines of mostly covalent crystals with a gap and no oxygen or halogen, it missed the measured shifts by 0.3 eV on average, usually too high, and by about 0.9 in diamond, AlN and ZnS, while in ionic oxides most shifts were about 1 eV too high."}, "notes": ["The hole leaves the supercell charged. The screening part includes a correction of +0.09 eV for its periodic images, with the electrons' permittivity of 22.5 that our DFT code gives in r²SCAN.", "Counted from the valence band's top, as the known error's measurements of such crystals are too, a shift tells as much of that top as of the atom's charge. Counted from the Fermi level, as most spectra are, the line would lie higher by up to that top's real distance from the conduction band. The top is r²SCAN's, whose error differs between kinds of state, so a small shift between two crystals with unlike tops may be the functional's.", "If the valence band's top is mainly of the p states of Sb, spin–orbit coupling would raise it, and the shift with it, by tenths of an eV.", "A positive shift is a higher binding energy than the reference's. The initial-state part is from the level's depth in the ground state, and the screening part is positive where the hole is screened less well than in the reference. Satellites, vibrations and surfaces are left out.", "The level's depth is from the crystal's own cell, and the screening part from two runs of the supercell with the same settings, with the hole and without. There the hole's atom is a species of its own, and the others may have softer PAW files.", "The reference was calculated at its measured structure.", "The remaining notes are on the crystal's structure and ground state.", "Without spin–orbit coupling, a narrow gap in r²SCAN+rVV10 of a compound of Sb, Te, Hg or Tl can be too wide as well as too narrow.", "With spin–orbit coupling a gap in r²SCAN+rVV10 is usually too narrow, so it needn't be nearer the real one than the gap without."], "caution": "The crystal's structure or ground state is in some doubt; see the notes after the results.", "structure": {"cell": {"a": 10.158}, "sites": [["La", "12a", 0.375, 0, 0.25], ["Au", "12b", 0.875, 0, 0.25], ["Sb", "16c", 0.0846, 0.0846, 0.0846]], "relaxed_in": "r²SCAN+rVV10", "starting_structure": "a calculated one from the Materials Project"}, "values": {"binding_energy_from_the_valence_band_top_eV": 527.21, "binding_energy_shift_eV": -0.99, "initial_state_part_eV": -1.19, "screening_part_eV": 0.2, "counted_from": "the valence band's top", "reference_counted_from": "the Fermi level"}, "ground_state": {"method": "r²SCAN+rVV10", "program": "our DFT code", "energy_above_hull_meV_per_atom": 0, "magnetic_order": "none"}, "notes_on_the_results": {"notes": ["The remaining notes are on the crystal's structure and ground state.", "The ground state's band edges weren't searched for again with spin–orbit coupling, so its gap with that may be too wide."]}, "run_times": {"this_property": ["Our DFT code, r²SCAN DFPT permittivity and Born charges with their ground state (20 atoms, 4×4×4 k-mesh, further k-points of its own for the field's response): 94 s on 16 vCPUs (AMD EPYC).", "pydefect, image-charge correction: 2 s on 4 vCPUs (AMD EPYC).", "Its runs, timed or not, include those on its reference."]}}